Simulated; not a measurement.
{"formula": "Rb2SbB3O8", "space_group": "P2_1/c", "property": "point defect", "of": {"defect": "Rb vacancy", "site": ["Rb", "4e", 0.2504, 0.0977, 0.0175]}, "method": {"name": "r²SCAN supercell at one k-point, searched from several starting structures in PBEsol, corrected for its size, and set against HSE06's band edges", "program": "VASP 6.6.1, with our DFT code for the band edges and the permittivity, and pydefect 0.10.1 for the correction", "known_error": "This sort of defect wasn't checked systematically, but donors' levels deeper than 0.1 eV were 0.4 eV from measured ones on average, and anion vacancies' 0.6 eV, and localised holes were up to 0.8 eV too deep; formation energies were 0.5 eV off for Schottky and Frenkel pairs, nearly all in halides, and a like calculation of neutral oxygen vacancies was 0.8 eV off."}, "notes": ["Charges from +1 to −1 were calculated, in a supercell of 112 atoms whose images lie 11.5 Å apart. There, at one mean-value k-point, away from Γ, VASP relaxed nine defect structures with PBEsol, and then, with r²SCAN, the best at each charge that the defect held. A relaxation stops, often at its first step in the second functional, once it is predicted to gain under 4 meV more in the first or 8 meV in the second, and that gain is counted. One that runs out of steps may have up to 50 meV left. The size correction (after Kumagai and Oba) uses a static permittivity of 6.2 to 7.1 by axis. Of two sites it is on the one that is lowest at a charge of −1, by 0.26 eV in PBEsol. Its other charges were started only there, and on another site its levels may differ.", "The remaining notes are on the crystal's structure and ground state.", "The gap in r²SCAN is typically 20 to 30% too narrow, by our tests."], "caution": "Some of these results are doubtful; see the notes after them.", "values": {"host_band_gap_eV": 5.67, "stable_charges": [0, -1], "further_charges_may_be_stable": true, "transition_levels": [{"charges": "0/-1", "above_valence_band_eV": 1.71, "below_conduction_band_eV": 3.96, "kind": "hole localised at the defect"}], "formation_energy_with_fermi_level_at_valence_band_top_eV": {"0": 1.56, "-1": 3.27}, "formation_energy_with_fermi_level_in_mid_gap_eV": 0.44, "growth_for_these_energies": {"favours_the_defect": "most", "chemical_potentials_from_elements_at_0_K_eV": {"Rb": -3.03}, "in_equilibrium_with": ["O₂ gas at 1000 K and 1 bar", "solid Rb₅B₁₉O₃₁ from the Materials Project", "solid RbSbB₂O₆"]}, "opposite_growth": {"chemical_potentials_from_elements_at_0_K_eV": {"Rb": -1.8}, "in_equilibrium_with": ["solid RbBO₂ from the Materials Project", "solid RbSbO₂ from the Materials Project"], "adds_to_formation_energy_eV": 1.24}, "unpaired_electrons": {"0": 1, "-1": 0}, "capture_of_a_carrier": {"charge_before": 0, "captures": "electron", "zero_phonon_line_eV": 3.96, "relaxation_energy_eV": 1.34, "mean_phonon_energy_meV": 90, "huang_rhys_factor": null, "classical_barrier_to_nonradiative_capture_eV": 1.28, "emission_peak_if_radiative_eV": 2.62, "emission_width_at_300_K_eV": 0.84}}, "structure": {"cell": {"a": 5.97, "b": 11.368, "c": 11.376, "beta": 103.67}, "sites": [["Rb", "4e", 0.2103, 0.0995, 0.416], ["Rb", "4e", 0.2504, 0.0977, 0.0175], ["Sb", "4e", 0.3695, 0.6902, 0.7193], ["B", "4e", 0.0989, 0.1666, 0.7073], ["B", "4e", 0.2423, 0.7405, 0.4468], ["B", "4e", 0.3332, 0.5237, 0.2046], ["O", "4e", 0.0155, 0.736, 0.9015], ["O", "4e", 0.0479, 0.6526, 0.7068], ["O", "4e", 0.1507, 0.0499, 0.6631], ["O", "4e", 0.2907, 0.641, 0.1806], ["O", "4e", 0.3094, 0.2276, 0.7701], ["O", "4e", 0.3078, 0.6614, 0.5416], ["O", "4e", 0.4159, 0.7153, 0.8979], ["O", "4e", 0.4506, 0.5175, 0.7403]], "relaxed_in": "r²SCAN", "starting_structure": "a measured one from the Crystallography Open Database"}, "ground_state": {"method": "r²SCAN", "program": "our DFT code", "energy_above_hull_meV_per_atom": 0, "magnetic_order": "none"}, "notes_on_the_results": {"notes": ["Aligned by the mean electrostatic potential, HSE06's valence-band top lies 0.85 eV below r²SCAN's, and its conduction-band bottom 0.36 eV above r²SCAN's, whose gap is 4.46 eV with the supercell's settings. These values leave out spin–orbit coupling, which hardly changes the ground state's gap. Unless it is said below, a deep level stays put while those edges move, so its depth changes by that edge's shift.", "At the level (0/−1) the hole is localised on a single O (one with 1 B, 1 Rb and 1 Sb neighbours). Its energy is taken from the orbital that it empties, in the distorted cell with that orbital filled, since r²SCAN would spread it out, and moves with the valence-band top from r²SCAN to HSE06. It isn't known whether the defect can turn positive, since no starting structure put a second hole into the first one's distortion.", "At a charge of −1, its 8 nearest O (at first 2.76 to 3.32 Å away) move about 0.05 Å outwards. At a charge of 0 the defect has the localised hole. 78% of its orbital is on one O, with 7% on another O nearby. The first O's bond to B, of 1.46 Å, lengthens by 0.08 Å, its bond to Sb, of 1.94 Å, lengthens by 0.15 Å, and its bond to Rb, of 3.07 Å, lengthens by 0.27 Å.", "At a charge of 0 the defect can capture an electron from the conduction-band bottom, which frees 3.96 eV. The atoms then move, by 3.9 amu^½ Å in mass-weighted distance, and give 1.34 eV to phonons, so the emission peaks at 2.62 eV. Of that relaxation, 0.36 eV is the correction for the cell's size, mostly for the ions' polarisation beyond it. The motion and its forces are only those within the cell. By the forces that set off that motion, the phonons' mean energy is 90 meV, and so the Huang–Rhys factor is 15. That makes the band 0.82 eV wide at half its height in the cold, and 0.84 eV at 300 K. The two states' parabolas cross 1.3 eV up, which is the classical barrier to capture without light. Any error in HSE06's gap passes into these energies. Stiff modes rule the phonons' mean energy, and far softer ones the atoms' motion, so that Huang–Rhys factor can't be trusted. The electron is taken from its band's edge, though by this method it first traps itself in this crystal, by 1.15 eV, which would lower the zero-phonon line by as much. In our tests in GaN, this method's emission peaks were 0.15 to 0.9 eV too low.", "By this method a hole also traps itself in the perfect crystal, by 1.07 eV, so no more than the rest of its depth binds it to the defect.", "O₂ is taken as no richer than at 1000 K and 1 bar, and all else is at 0 K. With the Fermi level less than 2.40 eV below the conduction-band bottom its energy is below zero, so it would form until it had pushed the Fermi level back.", "HSE06 often makes so wide a gap too narrow, by a few tenths of an eV or, in the widest, by over 2 eV, so levels may lie further from one edge or both than is given, and one just inside the true gap may be missed. The edges' error also passes into the formation energies of charged states, and of those with a shallow or localised carrier."]}, "run_times": {"this_property": ["Our DFT code, r²SCAN single point (56 atoms, 16 k-points): 12 s on 16 vCPUs (Intel Xeon).", "Our DFT code, HSE06 single point with band energies (56 atoms, 8 k-points, bands at 1 k-point): 4.4 min on 32 vCPUs (Intel Xeon).", "Our DFT code, r²SCAN single point with band energies (56 atoms, 36 k-points, bands at 4 k-points): 16 s on 16 vCPUs (Intel Xeon).", "Our DFT code, r²SCAN DFPT Γ-point phonons, permittivity and Born charges with their ground state (56 atoms, 16 k-points, further k-points of its own for the field's response): 2.1 min on 16 vCPUs (AMD EPYC).", "pydefect, finite-size charge corrections, 19 runs: 2 to 4 s each on 4 vCPUs, summing to 48 s.", "Its runs, timed or not, include those on the perfect crystal, and any on an element, but not those behind its hull of competing phases."]}}